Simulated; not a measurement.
{"reaction": "Sb(NiPr2)3 → SbH(NiPr2)2 + iPrN=CMe2", "what": "β-Hydride elimination from NiPr2 in tris(diisopropylamido)antimony, in the gas", "ligands": {"NiPr2": "diisopropylamido"}, "about": "Each species is calculated as one uncharged molecule in vacuum, in its lowest form found, whatever its form in a real solid, liquid or vapour. Molecules are chosen to fill series, and some have never been made.", "series": ["β-Hydride elimination from NiPr2 in M(NiPr2)3, in the gas", "β-Hydride elimination from X in SbX3, in the gas"], "method": {"program": "The DFT code, in Gaussian basis sets, with all electrons and scalar relativity (X2C).", "structures": "Shapes, conformers and spins were searched with the learned potential OrbMol-v2. The lowest few of each spin were then relaxed in PBE0-D3(BJ), which also gave the harmonic vibrations. That used x2c-TZVPPall on C and H, and the energies' basis on other atoms.", "energies": "Single points on those structures, each with a search for lower electronic states, in x2c-TZVPPall (quadruple zeta from K on) with added diffuse functions, and with no counterpoise correction. Open shells are unrestricted, and so is a singlet where that lowers it. Each species has the spin that is lowest in ωB97M-V, which is the main method. ωB97M(2) is a double hybrid.", "thermal_terms": "An ideal gas at 1 bar, of rigid rotors with PBE0-D3(BJ)'s unscaled harmonic vibrations. The entropy of modes under about 100 cm⁻¹ is damped by Grimme's formula. Only one conformer counts, so entropies and free energies of floppy molecules are rough. All the methods share these terms, and the spin–orbit shift.", "charges_and_bond_orders": "Intrinsic charges and spin populations come from the DFT code's own form of intrinsic atomic orbitals, and bond orders are Wiberg–Mayer indices in similar orbitals.", "spin_orbit_coupling": "Its shift is that of self-consistent two-component PBE0, in a triple-zeta basis with spin–orbit core potentials on heavy atoms. A light degenerate radical has its first-order lowering instead, and a free F, Cl or Br atom has its hydride's shift plus that lowering (an atom's from the DFT code's built-in PBE atom)."}, "check_against_measurements": "This kind of step is unchecked, as the check had no such case. On 16 measured enthalpies of reductive elimination (of H2, CH4, SiH4 or a halogen, mostly from groups 13 and 14), ωB97M-V is off by a mean of 11 kJ/mol (3.7%), and passes the marks that were set beforehand.", "check_of_the_search": "Of 139 random reactions that were searched again, with 2.5 times the effort and other random starts, 0 of 263 species and 2 of 32 saddles came out over 4 kJ/mol lower. The largest fall in a barrier was 41 kJ/mol (13%). The reaction enthalpies moved by a mean of 0.1 kJ/mol (0.04%). That leaves out 1 whose repeat hadn't ended.", "products_less_reactants": {"enthalpy_at_298_K_kJ_per_mol": {"ωB97M-V": 65.0, "PBE0-D3(BJ)": 66.0, "r²SCAN-D4": 56.8, "ωB97M(2)": 65.0}, "agreement": "The 4 values agree on its sign. They span 9 kJ/mol, or 14% of ωB97M-V's.", "its_parts_kJ_per_mol": {"ωB97M-V electronic energy": 83.7, "spin–orbit shift": -0.2, "PBE0-D3(BJ) zero-point energy": -21.0, "heating to 298 K": 2.5}, "PBE0-D3(BJ)_entropy_at_298_K_J_per_mol_K": 232, "ωB97M-V_Gibbs_energy_at_1_bar_kJ_per_mol": {"298 K": -4, "500 K": -51, "700 K": -97}, "D3(BJ)_dispersion's_part_of_PBE0's_value_kJ_per_mol": 48.2}, "barrier": {"path": "One step, in the reactant's spin, in which a hydrogen moves from the ligand's β carbon to the centre, through a four-membered ring. No other mechanism was searched, and one may be faster.", "search": "It's the lowest found in 48 tries with the learned potential OrbMol-v2, refined in PBE0-D3(BJ). Only the potential's own saddle, which lies close by, was followed downhill to both sides.", "check_against_measurements": "This reaction counts as unchecked, as the check had too few cases like it. A check on 9 measured activation energies (of β-hydride elimination from alkyls of B, Al and Ga, and of the decay of SiH4, Si2H6 and GeH4) missed its marks, as only 5 gave a saddle in PBE0. With ωB97M-V added for such saddles, 9 of the same cases give one, and ωB97M-V is off by a mean of 10 kJ/mol (6.3%), and most on Si2H6, whose saddle lies under its products. Its changes between like molecules are 83% off, and too few are clear for a verdict.", "from_the_separate_reactants_to_the_saddle_without_tunnelling": {"enthalpy_at_298_K_kJ_per_mol": {"ωB97M-V": 231.7, "PBE0-D3(BJ)": 211.6, "r²SCAN-D4": 195.8, "ωB97M(2)": 225.1}, "agreement": "The 4 values agree on its sign. They span 36 kJ/mol, or 15% of ωB97M-V's.", "its_parts_kJ_per_mol": {"ωB97M-V electronic energy": 249.6, "spin–orbit shift": -0.1, "PBE0-D3(BJ) zero-point energy": -18.1, "heating to 298 K": 0.2}, "PBE0-D3(BJ)_entropy_at_298_K_J_per_mol_K": 5, "ωB97M-V_Gibbs_energy_at_1_bar_kJ_per_mol": {"298 K": 230, "500 K": 230, "700 K": 229}, "D3(BJ)_dispersion's_part_of_PBE0's_value_kJ_per_mol": 7.0}, "saddle_in_PBE0-D3(BJ)": {"imaginary_wavenumber_cm⁻¹": 821, "breaking": [{"bond": "C–H", "length_Å": 1.448, "order": 0.38}, {"bond": "Sb–N", "length_Å": 2.469, "order": 0.28}], "forming": [{"bond": "Sb–H", "length_Å": 1.902, "order": 0.4}], "moving_hydrogen's_intrinsic_charge_e": -0.11, "centre's_intrinsic_charge_e": 1.09, "atoms_Å": "Sb 0.000 0.000 0.000; C -4.594 0.364 -0.884; C -3.230 -0.082 -0.364; C -3.345 -0.360 1.127; N -2.213 0.933 -0.572; C -1.685 1.144 -1.800; C -1.220 2.555 -2.079; C -2.171 0.438 -3.045; H -4.591 0.533 -1.960; H -4.879 1.300 -0.397; H -5.358 -0.386 -0.666; H -2.974 -1.035 -0.860; H -3.603 0.561 1.655; H -4.120 -1.101 1.327; H -2.406 -0.733 1.542; H -0.357 0.566 -1.780; H -0.721 2.986 -1.215; H -2.101 3.167 -2.296; H -0.547 2.594 -2.937; H -1.412 0.488 -3.826; H -3.066 0.942 -3.422; H -2.419 -0.606 -2.862; C 2.933 1.427 -2.191; C 2.817 1.088 -0.706; C 4.201 1.022 -0.065; N 2.017 -0.102 -0.457; C 2.523 -1.355 -1.008; C 1.739 -1.864 -2.219; C 2.600 -2.431 0.069; H 3.471 2.368 -2.331; H 1.944 1.526 -2.641; H 3.479 0.653 -2.736; H 2.275 1.909 -0.228; H 4.827 0.256 -0.530; H 4.719 1.977 -0.181; H 4.132 0.800 1.000; H 3.546 -1.171 -1.352; H 0.725 -2.163 -1.939; H 2.227 -2.740 -2.654; H 1.660 -1.094 -2.987; H 3.032 -3.356 -0.322; H 1.601 -2.666 0.449; H 3.205 -2.088 0.909; C 2.163 2.500 2.725; C 1.398 1.278 2.238; C 0.942 0.422 3.424; N 0.347 1.569 1.253; C -0.651 2.612 1.489; C -0.133 4.022 1.193; C -1.339 2.577 2.849; H 1.558 3.136 3.372; H 3.027 2.172 3.307; H 2.525 3.101 1.890; H 2.119 0.661 1.700; H 0.410 -0.468 3.078; H 1.813 0.087 3.993; H 0.285 0.959 4.106; H -1.438 2.403 0.763; H -0.978 4.704 1.070; H 0.452 4.037 0.272; H 0.495 4.420 1.990; H -1.751 1.590 3.057; H -2.165 3.293 2.848; H -0.672 2.855 3.667"}}, "rates": {"method": "Transition-state theory for this one path, with no tunnelling or recrossing. It's capped where the step or its reverse would outrun the collisions of hard spheres 5 Å across. It's the forward rate alone, in the high-pressure limit, so a small molecule at a reactor's pressure can be far slower, and a surface far faster. The rates aren't checked against measurements, and an error of 10 kJ/mol changes one 8-fold at 300 °C. The methods share their entropies, whose error can be tenfold too, and isn't in the spread.", "200 °C": {"log10_of_the_rate_per_s": {"ωB97M-V": -12.4, "PBE0-D3(BJ)": -10.2, "r²SCAN-D4": -8.4, "ωB97M(2)": -11.7}, "spread_across_methods_in_powers_of_ten": 4.0, "in_ωB97M-V": {"set_by": "the saddle", "ΔH_kJ_per_mol": 232, "log10_of_the_prefactor_of_exp(−ΔH/RT)_per_s": 13.2}}, "300 °C": {"log10_of_the_rate_per_s": {"ωB97M-V": -7.8, "PBE0-D3(BJ)": -6.0, "r²SCAN-D4": -4.6, "ωB97M(2)": -7.2}, "spread_across_methods_in_powers_of_ten": 3.3, "in_ωB97M-V": {"set_by": "the saddle", "ΔH_kJ_per_mol": 232, "log10_of_the_prefactor_of_exp(−ΔH/RT)_per_s": 13.3}}, "400 °C": {"log10_of_the_rate_per_s": {"ωB97M-V": -4.7, "PBE0-D3(BJ)": -3.1, "r²SCAN-D4": -1.9, "ωB97M(2)": -4.1}, "spread_across_methods_in_powers_of_ten": 2.8, "in_ωB97M-V": {"set_by": "the saddle", "ΔH_kJ_per_mol": 232, "log10_of_the_prefactor_of_exp(−ΔH/RT)_per_s": 13.3}}}, "species": [{"species": "Sb(NiPr2)3", "name": "tris(diisopropylamido)antimony", "formula": "C18H42N3Sb", "spin": "singlet", "starts_relaxed": {"by the learned potential": 56, "by DFT, until clearly higher": 2}, "in_PBE0-D3(BJ)": {"bonds_to_the_centre": [{"ligand": "NiPr2", "count": 3, "distances_Å": {"Sb–N": 2.031}, "bond_order": 0.84, "relaxed_force_constant_N_per_m": 256, "ligand's_intrinsic_charge_e": -0.34}], "angles_degrees": {"N–Sb–N": [94, 96, 103]}, "centre's_charge_e": {"intrinsic": 1.06, "Bader": 1.61}, "dipole_moment_D": 0.37, "highest_filled_level_eV": -5.38, "orbital_gap_eV": 5.16, "zero_point_energy_kJ_per_mol": 1535.6, "entropy_at_298_K_J_per_mol_K": 782, "strongest_harmonic_infrared_bands_[cm⁻¹,km/mol]": [[1229, 178], [1258, 120], [3044, 173], [3112, 256], [3118, 161]], "atoms_Å": "Sb 0.000 0.000 0.000; C -3.445 0.336 0.052; C -2.713 0.180 -1.275; C -2.680 -1.286 -1.702; N -1.398 0.813 -1.228; C -1.053 1.717 -2.315; C -1.951 2.951 -2.368; C -1.023 1.034 -3.679; H -3.527 1.389 0.327; H -2.906 -0.179 0.854; H -4.449 -0.093 0.004; H -3.295 0.721 -2.028; H -2.172 -1.897 -0.951; H -3.692 -1.682 -1.818; H -2.151 -1.406 -2.647; H -0.041 2.071 -2.101; H -1.958 3.477 -1.414; H -2.981 2.690 -2.621; H -1.596 3.643 -3.136; H -0.689 1.727 -4.455; H -2.018 0.681 -3.962; H -0.348 0.178 -3.665; C 2.603 1.426 -2.949; C 2.486 1.171 -1.449; C 3.881 1.141 -0.826; N 1.685 -0.006 -1.143; C 2.250 -1.302 -1.503; C 1.275 -2.151 -2.309; C 2.773 -2.083 -0.300; H 3.151 2.352 -3.140; H 1.623 1.503 -3.416; H 3.147 0.618 -3.446; H 1.954 2.014 -0.997; H 4.494 0.345 -1.255; H 4.398 2.085 -1.015; H 3.835 0.991 0.252; H 3.106 -1.102 -2.156; H 0.384 -2.392 -1.721; H 1.733 -3.096 -2.609; H 0.951 -1.622 -3.206; H 3.261 -3.010 -0.611; H 1.952 -2.350 0.372; H 3.491 -1.489 0.266; C 2.404 2.715 2.223; C 1.513 1.505 1.974; C 1.041 0.909 3.304; N 0.476 1.730 0.973; C -0.473 2.830 1.043; C 0.083 4.140 0.482; C -1.131 3.067 2.399; H 1.871 3.503 2.757; H 3.259 2.425 2.838; H 2.780 3.127 1.286; H 2.164 0.742 1.526; H 0.382 0.055 3.134; H 1.900 0.560 3.882; H 0.503 1.634 3.915; H -1.277 2.531 0.365; H -0.723 4.869 0.358; H 0.541 3.973 -0.494; H 0.831 4.586 1.136; H -1.571 2.148 2.791; H -1.929 3.806 2.293; H -0.428 3.454 3.138"}}, {"species": "SbH(NiPr2)2", "name": "bis(diisopropylamido)hydridoantimony", "formula": "C12H29N2Sb", "spin": "singlet", "starts_relaxed": {"by the learned potential": 48, "by DFT, until clearly higher": 2}, "in_PBE0-D3(BJ)": {"bonds_to_the_centre": [{"ligand": "H", "count": 1, "distances_Å": {"Sb–H": 1.722}, "bond_order": 0.91, "relaxed_force_constant_N_per_m": 208, "ligand's_intrinsic_charge_e": -0.14}, {"ligand": "NiPr2", "count": 2, "distances_Å": {"Sb–N": 2.021}, "bond_order": 0.86, "relaxed_force_constant_N_per_m": 278, "ligand's_intrinsic_charge_e": -0.34}], "angles_degrees": {"H–Sb–N": [90, 94], "N–Sb–N": [102]}, "centre's_charge_e": {"intrinsic": 0.83, "Bader": 1.44}, "dipole_moment_D": 0.51, "highest_filled_level_eV": -5.7, "orbital_gap_eV": 5.43, "zero_point_energy_kJ_per_mol": 1040.0, "entropy_at_298_K_J_per_mol_K": 627, "strongest_harmonic_infrared_bands_[cm⁻¹,km/mol]": [[1232, 214], [1894, 186], [3111, 140], [3119, 166], [3131, 139]], "atoms_Å": "Sb 0.000 0.000 0.000; H -0.776 0.311 -1.506; C 0.389 -2.928 1.841; C -0.995 -2.495 1.375; C -1.714 -1.709 2.466; N -0.953 -1.780 0.106; C -1.632 -2.398 -1.025; C -1.054 -3.761 -1.398; C -3.141 -2.488 -0.816; H 0.331 -3.525 2.755; H 1.015 -2.057 2.053; H 0.890 -3.514 1.070; H -1.578 -3.406 1.205; H -1.791 -2.293 3.386; H -1.172 -0.789 2.704; H -2.718 -1.433 2.143; H -1.469 -1.733 -1.878; H 0.017 -3.690 -1.589; H -1.540 -4.152 -2.294; H -1.205 -4.492 -0.600; H -3.390 -3.132 0.031; H -3.557 -1.498 -0.622; H -3.632 -2.904 -1.699; C 3.045 1.598 -0.510; C 3.010 0.079 -0.361; C 3.314 -0.328 1.075; N 1.769 -0.515 -0.840; C 1.815 -1.264 -2.085; C 2.238 -0.419 -3.283; C 2.669 -2.523 -1.967; H 4.018 2.003 -0.220; H 2.290 2.063 0.131; H 2.841 1.892 -1.540; H 3.814 -0.324 -0.986; H 2.543 0.048 1.753; H 3.346 -1.414 1.168; H 4.271 0.082 1.407; H 0.791 -1.599 -2.274; H 2.196 -1.004 -4.205; H 1.580 0.445 -3.393; H 3.262 -0.056 -3.170; H 2.333 -3.131 -1.126; H 3.722 -2.281 -1.809; H 2.605 -3.121 -2.879"}}, {"species": "iPrN=CMe2", "name": "N-isopropyl-2-propanimine", "formula": "C6H13N", "smiles": "CC(C)=NC(C)C", "spin": "singlet"}], "run_times": ["search over shapes, conformers and spins, with the learned potential OrbMol-v2, 3 runs (20 to 64 atoms): 51 to 1,306 s each on 4 vCPUs (AMD EPYC).", "PBE0-D3(BJ) relaxations and vibrations, in the DFT code (64 atoms): 1,351 s on 32 vCPUs (AMD EPYC).", "single points in four functionals, with PBE0's charges and bond orders, in the DFT code, 2 runs (64 atoms): 419 to 922 s each on 32 vCPUs (AMD EPYC, Intel Xeon).", "PBE0-D3(BJ) relaxations and vibrations, in the DFT code (44 atoms): 647 s on 16 vCPUs (AMD EPYC).", "single points in four functionals, with PBE0's charges and bond orders, in the DFT code (44 atoms): 396 s on 16 vCPUs (AMD EPYC).", "PBE0-D3(BJ) relaxations and vibrations, in the DFT code (20 atoms): 37 s on 8 vCPUs (AMD EPYC).", "single points in four functionals, with PBE0's charges and bond orders, in the DFT code (20 atoms): 65 s on 8 vCPUs (AMD EPYC).", "PBE0 single points without and with spin–orbit coupling, in the DFT code, 2 runs (64 atoms): 44 to 73 s each on 32 vCPUs (AMD EPYC, Intel Xeon).", "PBE0 single points without and with spin–orbit coupling, in the DFT code (44 atoms): 39 s on 16 vCPUs (AMD EPYC).", "PBE0 single points without and with spin–orbit coupling, in the DFT code (20 atoms): 14 s on 4 vCPUs (AMD EPYC).", "search for the saddle point, with the learned potential OrbMol-v2 (64 atoms): 6,262 s on 4 vCPUs (AMD EPYC).", "PBE0-D3(BJ) saddle search and vibrations, in the DFT code (64 atoms): 1,376 s on 32 vCPUs (Intel Xeon)."]}